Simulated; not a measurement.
{"formula": "EuHf(PO4)2", "space_group": "C2/m", "property": "orbital make-up of the electronic states", "method": {"name": "r²SCAN, with Löwdin's projections of the states", "program": "our DFT code", "known_error": "In our tests on 61 crystals, our DFT code and VASP agreed within 0.05 eV on a centre and 1 point on a share nine times in ten, but another choice of orbitals often changes a share by 10 to 60% of itself, and typically moves a centre by 0.1 eV, or by 0.3 for an early metal's d and 0.7 for a metal's p."}, "notes": ["Our DFT code projects the states on free atoms' orbitals, made orthogonal by Löwdin's method, and our own script averages over energy, so counts and shares are approximate.", "A shell's centre is the mean energy of the middle 80% of its filled states, over all its element's atoms, and its marks are the means around their 10% and 90% points. Its count includes its share of the bonds, so a formally empty shell has one too.", "Energies are from the valence-band top, and states are counted down to −12 eV. A shell may have gaps between its marks, so its centre is a mean and needn't be a level. Weight in a distant band can pull a mark far out, and the centre too.", "The shares of the highest filled and the lowest empty state are means over any states that are degenerate with them. Those within 0.3 eV can differ, since a flatter band nearby can outweigh that state.", "The rest of the states lies in shells that aren't named, such as most elements' outer s, or in no orbital, as between the atoms. Most metals' empty p shells aren't projected on, so their neighbours' counts and shares take in part of that weight.", "The d shell of Eu is wide enough to take in part of the neighbours' states, so its weight in the filled states can be too high.", "These states are calculated without spin–orbit coupling, which would split Eu 4f and Hf 5d.", "The remaining notes are on the crystal's structure and ground state.", "r²SCAN can make the volume of a compound of divalent Eu 5% too small.", "r²SCAN puts europium's filled 4f states too high, so the real gap may be much wider than r²SCAN's.", "With spin–orbit coupling a gap in r²SCAN is usually too narrow, so it needn't be nearer the real one than the gap without.", "r²SCAN can choose the wrong magnetic order, or give one to a crystal that really has none."], "caution": "Some of these results are doubtful; see the notes after them.", "values": {"filled_shells": {"Eu 5d": {"electrons_per_atom": 0.6, "centre_eV": -7.19, "lower_mark_eV": -9.7, "upper_mark_eV": -5.2}, "Eu 4f": {"electrons_per_atom": 7.0, "centre_eV": -0.08, "lower_mark_eV": -0.1, "upper_mark_eV": 0.0}, "Hf 5d": {"electrons_per_atom": 1.5, "centre_eV": -8.15, "lower_mark_eV": -10.6, "upper_mark_eV": -5.5}, "P 3p": {"electrons_per_atom": 1.0, "centre_eV": -9.42, "lower_mark_eV": -10.6, "upper_mark_eV": -6.9}, "O 2p": {"electrons_per_atom": 4.7, "centre_eV": -7.0, "lower_mark_eV": -9.9, "upper_mark_eV": -5.0}}, "shares_within_0.3_eV_of_the_valence_band_top_percent": {"Eu 4f": 99}, "shares_within_0.3_eV_of_the_conduction_band_bottom_percent": {"Hf 5d": 73, "O 2p": 7, "Eu 5d": 5, "P 3p": 3, "Eu 4f": 1, "the rest": 11}, "shares_of_the_highest_filled_state_percent": {"Eu 4f": 98, "O 2p": 1}, "shares_of_the_lowest_empty_state_percent": {"Hf 5d": 72, "Eu 5d": 10, "O 2p": 6, "P 3p": 1, "the rest": 11}, "other_spins_edge_below_the_valence_band_top_eV": 4.56, "other_spins_edge_above_the_conduction_band_bottom_eV": 0.1, "top_and_bottom_have_opposite_spins": false}, "structure": {"cell": {"a": 8.321, "b": 5.324, "c": 7.497, "beta": 92.39}, "sites": [["Eu", "2a", 0, 0, 0], ["Hf", "2c", 0, 0, 0.5], ["P", "4i", 0.3635, 0, 0.7287], ["O", "4i", 0.2357, 0, 0.5755], ["O", "4i", 0.2987, 0, 0.913], ["O", "8j", 0.0306, 0.2627, 0.2971]], "relaxed_in": "r²SCAN", "starting_structure": "a calculated one, made by putting other elements into a structure from the Materials Project or the Crystallography Open Database and relaxing it with the learned potential PET-OMat"}, "ground_state": {"method": "r²SCAN", "program": "our DFT code", "energy_above_hull_meV_per_atom": 11, "magnetic_order": "ferromagnetic", "kind_of_order_is_decided_in_this_method": false}, "notes_on_the_results": {"notes": ["What a shell has below the lowest energy that is counted, as in the 2s bands of N, O and F, is left out, so its count can be short. That limit may run through a band here, so the marks and centres of P 3p may depend on it.", "The remaining notes are on the crystal's structure and ground state.", "Another structure of this formula, one built by analogy with a form of SrTiP₂O₈, in space group C2/c, lies 7 meV per atom below the crystal.", "Going by its formulas, the lowest mixture of competing phases holds more trivalent Eu than the crystal does. r²SCAN binds that ion too weakly, and so puts the crystal too low against that mixture.", "The magnetic order is undecided, since the lowest states are too close to rank with confidence."]}, "run_times": {"this_property": ["Our DFT code, r²SCAN single point with density of states (12 atoms, 196 k-points, 1,352-point k-mesh for the density of states, spin-polarised): 2.1 min on 16 vCPUs (Intel Xeon)."]}}